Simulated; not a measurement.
{"material": "amorphous Al₂O₃", "defect": "La in place of Al", "method": "These results are calculated by density functional theory, in the hybrid HSE06 unless a key names another functional. The film is modelled by 6 periodic cells, with no surface, which were chosen from 8 for a low energy and a wide gap. First the learned potential PET-MAD-S 1.6 quenched them from the melt at about 60 K/ps, with springs to keep hot anions from pairing. r²SCAN then aged each by keeping whichever of over 100 local disturbances lowered it, and r²SCAN+rVV10 relaxed it to zero stress. Plain r²SCAN then relaxed its atoms once more. Each site is a random Al atom of a cell. The film only relaxes about the defect, and isn't melted or annealed with it, so an impurity that was there during growth may be bonded otherwise. Our plane-wave PAW DFT code relaxed each charge at fixed volume and spin, first in r²SCAN (500 eV) from distorted starts and from the neighbouring charges' structures, and then in HSE06 (450 eV) from the best of those, at the k-point (¼, ¼, ¼), with Γ too for the band edges. Spin–orbit coupling and zero-point motion are left out. Charged cells have Kumagai and Oba's correction, and vertical levels that of Gake et al., both in our own code, with the film's dielectric constants from perturbation theory in r²SCAN, at Γ in one to three of its cells.", "known_error": "In our tests, mostly on vacancies, H and main-group guests in oxides and nitrides, a site's thermodynamic level in HSE06 moved by 0.05 eV in VASP at the same structures (root mean square), by 0.2 in a cell four times as large, and by 0.2 with 60% more starts, which moved a mean of six sites by 0.1. Most hardly moved, and a few by 1 eV or more. Those starts moved HSE06's vertical levels by 0.4 eV, and formation energies in both HSE06 and r²SCAN by 0.2, apart from two sites in Si₃N₄. Where we compared them, HSE06's gaps of such cells lay from about 1.5 eV under measured ones (SiO₂ and AlN) to about 1 over (Nb₂O₅), so whether a level near an edge is in a real film's gap isn't settled.", "check_against_measurements": "In HSE06, eleven vertical levels in amorphous oxides were 0.9 eV from measured absorption, photoemission and detrapping energies (root mean square), which misses our bar of 0.6, though an absorption also has the attraction that these leave out. The error in a change was 1.2 eV, against 2.1 for predicting none. HSE06's thermodynamic levels in two silicate glasses failed against redox potentials in melts: under 80% of pairs were in order, and changes were worse than predicting none. A melt compensates each charge and these cells don't, and the errors follow the defect's charge, by about 1 eV for each unit.", "definitions": "A level is the Fermi level at which two relaxed charges are equal in energy, whatever barrier lies between them. A vertical level keeps the atoms of its first charge, and has no attraction between electron and hole. Each method's edges are its own highest filled and lowest empty levels of the same cell with nothing added. They can be tail states, and they and the film's own traps can lie on the miscoordinated atoms that a fast quench leaves. U is the level at which a charge gains an electron less that at which it loses one. It is given only at sites where every carrier is on or beside the defect, and the spin on the La changes in both steps with no bond between anions made or broken, so its mean needn't be the difference of the mean levels. A carrier counts as spread if under about half of it lies in a sphere of 15 atoms' volume. So small a cell can't hold a shallow, hydrogen-like state. A state with no unpaired electron is spin-restricted. Each method has its own state of each charge, which is the lowest that it found, except that one with a spread carrier has to be 0.7 eV lower to count, and one with a carrier trapped elsewhere 0.5 eV. Charges that weren't tried can be lower, as the film itself can trap further carriers. A bond is any contact within 0.45 Å of the covalent radii's sum that no third atom bridges at over 80°. Formation energies have the Fermi level at the method's own valence edge, and exchange atoms with double hcp La and fcc Al. They leave out what the glass itself gained, where undoing the defect shows a gain. If the La held all the change, its formal valence would be the charge plus 3. An atom's spin or share is that in its Voronoi cell.", "charges_tried": ["+1", "0", "−1"], "site": "4 of 6", "place_angstrom": [2.08, 7.62, 9.2], "bonds_of_the_Al_that_was_there_in_r2scan": "O at 1.81, O at 1.83, O at 1.83, O at 1.88, O at 1.89 Å", "the_host_cells_atoms_by_number_of_bonds_in_r2scan": {"Al": {"4": 21, "5": 19, "6": 4}, "O": {"2": 3, "3": 55, "4": 8}}, "structure_before_relaxing_made_from_the_r2scan_host": {"lattice_angstrom": [[10.424, -0.027, -0.093], [-0.027, 10.313, 0.183], [-0.093, 0.183, 10.787]], "positions_angstrom": {"Al1": [9.85, 7.89, 7.23], "Al2": [8.38, 10.27, 3.46], "Al3": [8.18, 6.14, 5.24], "Al4": [0.93, 5.05, 7.98], "Al5": [5.69, 5.9, 3.45], "Al6": [1.79, 2.8, 6.66], "Al7": [0.08, 8.21, 1.06], "Al8": [9.79, 3.28, 1.02], "Al9": [8.71, 2.98, 4.95], "Al10": [10.12, 2.55, 9.22], "Al11": [8.47, 6.77, 2.45], "Al12": [10.08, 0.54, 0.66], "Al13": [3.24, 4.98, 10.33], "Al14": [7.33, 9.26, 1.21], "Al15": [2.07, 2.69, 1.3], "Al16": [3.7, 8.1, 3.71], "Al17": [0.57, 10.31, 8.27], "Al18": [4.55, 8.71, 7.82], "Al19": [1.11, 3.77, 4.0], "Al20": [7.0, 4.53, 1.14], "Al21": [7.27, 2.22, 7.83], "Al22": [0.56, 6.94, 4.16], "Al23": [3.09, 0.66, 7.78], "Al24": [1.94, 8.87, 6.0], "Al25": [5.42, 0.74, 9.89], "Al26": [2.8, 9.81, 0.2], "Al27": [8.32, 0.25, 6.35], "Al28": [4.83, 7.76, 10.85], "Al29": [5.78, 5.76, 9.36], "Al30": [1.36, 9.85, 2.83], "Al31": [8.49, 5.01, 8.98], "Al32": [4.83, 2.98, 2.82], "Al33": [5.96, 4.3, 5.68], "Al34": [7.58, 2.14, 2.01], "Al35": [8.29, 9.9, 9.42], "Al36": [4.92, 10.07, 2.38], "Al37": [0.58, 5.84, 0.12], "Al38": [6.44, 8.54, 5.09], "Al39": [7.16, 7.53, 7.83], "Al40": [3.32, 6.19, 6.44], "Al41": [2.79, 5.4, 2.52], "Al42": [4.75, 3.17, 8.2], "Al43": [2.83, 1.24, 3.98], "O44": [5.56, 4.17, 3.92], "O45": [1.97, 10.01, 4.57], "O46": [4.52, 1.31, 3.33], "O47": [7.72, 4.46, 5.35], "O48": [6.88, 5.97, 2.14], "O49": [10.33, 3.52, 5.09], "O50": [4.58, 10.24, 8.76], "O51": [5.96, 8.41, 6.79], "O52": [3.22, 9.2, 2.4], "O53": [8.24, 1.85, 3.64], "O54": [3.39, 2.39, 7.51], "O55": [9.81, 0.73, 9.14], "O56": [4.82, 5.53, 5.99], "O57": [9.09, 9.28, 0.43], "O58": [5.7, 8.5, 1.32], "O59": [8.51, 8.28, 8.72], "O60": [3.24, 8.37, 10.4], "O61": [0.69, 3.5, 2.28], "O62": [7.19, 5.14, 10.3], "O63": [3.4, 7.29, 7.88], "O64": [0.7, 7.7, 10.39], "O65": [2.95, 3.34, 10.73], "O66": [8.33, 1.98, 6.3], "O67": [3.35, 9.64, 6.79], "O68": [8.52, 3.22, 8.68], "O69": [0.81, 8.07, 2.81], "O70": [9.85, 5.92, 7.98], "O71": [3.28, 3.71, 2.51], "O72": [7.43, 0.41, 7.87], "O73": [9.67, 6.57, 1.18], "O74": [8.33, 7.39, 6.39], "O75": [7.07, 5.76, 8.03], "O76": [0.75, 3.31, 8.11], "O77": [4.43, 4.73, 8.86], "O78": [4.77, 5.8, 0.14], "O79": [2.07, 4.93, 6.65], "O80": [6.86, 10.19, 10.44], "O81": [9.73, 9.74, 6.96], "O82": [2.08, 0.24, 9.22], "O83": [9.32, 6.28, 3.92], "O84": [8.41, 3.87, 1.92], "O85": [2.13, 5.55, 0.95], "O86": [8.74, 1.76, 0.73], "O87": [8.11, 8.49, 2.66], "O88": [1.13, 9.77, 0.95], "O89": [5.97, 3.09, 6.9], "O90": [7.7, 9.79, 5.05], "O91": [1.84, 5.76, 9.33], "O92": [1.09, 8.53, 7.98], "O93": [2.3, 2.68, 4.87], "O94": [6.9, 0.36, 2.12], "O95": [0.58, 2.12, 0.19], "O96": [2.08, 1.26, 2.37], "O97": [9.89, 4.59, 10.34], "O98": [0.5, 7.74, 5.73], "O99": [5.18, 9.02, 3.98], "O100": [2.96, 7.53, 5.2], "O101": [1.43, 1.04, 6.93], "O102": [5.89, 2.27, 9.2], "O103": [5.72, 7.63, 9.23], "O104": [1.58, 5.5, 3.81], "O105": [10.02, 0.15, 2.51], "O106": [4.37, 0.39, 0.47], "O107": [6.69, 6.85, 4.54], "O108": [6.06, 3.04, 1.57], "O109": [4.11, 6.49, 2.99], "La110": [2.08, 7.62, 9.2]}}, "gap_in_hse06_ev": 5.44, "gap_in_r2scan_ev": 4.34, "levels": [{"charges": "+1/0", "above_valence_edge_in_hse06_ev": 0.53, "below_conduction_edge_in_hse06_ev": 4.9, "above_valence_edge_in_r2scan_ev": -0.23, "notes_on_hse06": ["Here the spin changes on the atoms beside the La, and hardly on the La itself."]}, {"charges": "0/−1", "above_valence_edge_in_hse06_ev": 5.48, "below_conduction_edge_in_hse06_ev": -0.05, "above_valence_edge_in_r2scan_ev": 4.59, "notes_on_hse06": ["Here it lies above the conduction edge, so charge −1 is at best metastable.", "Here a carrier lies mainly on the film's atoms beyond the defect's first neighbours at charge −1, in a trap that the film has anyway or that the defect made."]}], "vertical_levels": [{"from_charge": "+1", "to_charge": "0", "above_valence_edge_in_hse06_ev": 2.65, "below_conduction_edge_in_hse06_ev": 2.78}], "states_in_hse06": [{"charge": "+1", "unpaired_electrons": 1, "carriers": "on or beside the defect", "lowest_of_the_charges_tried_at_fermi_levels": "below 0.53 eV", "formation_energy_in_r2scan_ev": 2.2, "correction_included_in_hse06_ev": 0.51, "bonds_of_the_added_La": "O at 2.17, O at 2.20, O at 2.28, O at 2.36, O at 2.38, O at 2.71 Å", "atoms_with_most_spin": [{"atom": "O82", "spin": 0.75, "from_the_added_atom_angstrom": 2.7, "bonds": "Al at 1.85, Al at 1.97, La at 2.71 Å"}, {"atom": "O50", "spin": 0.23, "from_the_added_atom_angstrom": 3.3, "bonds": "Al at 1.80, Al at 1.86, Al at 1.91 Å"}], "other_minima": [{"uncorrected_energy_over_this_in_hse06_ev": 0.17, "unpaired_electrons": 1, "carriers": "some trapped elsewhere in the film"}, {"uncorrected_energy_over_this_in_hse06_ev": 0.44, "unpaired_electrons": 1, "carriers": "some trapped elsewhere in the film"}], "unpaired_electrons_tried_in_either_method": [1], "starts": {"HSE06": 3, "r²SCAN": 9}, "largest_force_ev_per_angstrom": 0.035, "relaxed_positions_of_atoms_that_moved_over_0.15_angstrom": {"Al1": [9.75, 8.18, 6.97], "Al5": [5.62, 5.8, 3.61], "Al7": [-0.07, 8.15, 1.18], "Al11": [8.35, 6.73, 2.58], "Al17": [0.16, 10.61, 7.73], "Al26": [2.97, 9.9, 0.74], "Al27": [7.94, 0.34, 6.25], "Al28": [5.0, 7.76, 11.01], "Al36": [5.1, 10.09, 2.53], "Al40": [3.35, 6.16, 6.27], "O44": [5.62, 3.99, 3.9], "O55": [9.79, 0.82, 8.91], "O56": [4.82, 5.55, 5.57], "O58": [5.87, 8.49, 1.47], "O59": [8.59, 8.48, 8.53], "O60": [3.48, 8.54, 10.92], "O63": [3.65, 7.21, 7.65], "O64": [0.31, 7.6, 10.45], "O66": [8.12, 2.05, 6.28], "O73": [9.58, 6.47, 1.35], "O81": [9.48, 9.96, 6.47], "O82": [2.51, 0.29, 9.49], "O89": [5.89, 3.19, 7.0], "O90": [7.48, 9.86, 4.94], "O91": [1.75, 5.6, 9.37], "O92": [0.89, 8.98, 7.69], "O106": [4.56, 0.49, 0.7], "La110": [2.12, 7.94, 9.3]}}, {"charge": "0", "unpaired_electrons": 0, "lowest_of_the_charges_tried_at_fermi_levels": "above 0.53 eV", "formation_energy_in_r2scan_ev": 1.96, "bonds_of_the_added_La": "O at 2.18, O at 2.22, O at 2.24, O at 2.34, O at 2.35, O at 2.72 Å", "unpaired_electrons_tried_in_either_method": [0], "starts": {"HSE06": 1, "r²SCAN": 9}, "largest_force_ev_per_angstrom": 0.007, "relaxed_positions_of_atoms_that_moved_over_0.15_angstrom": {"Al1": [9.79, 8.22, 6.96], "Al5": [5.61, 5.82, 3.62], "Al11": [8.36, 6.74, 2.54], "Al17": [0.51, 10.44, 8.2], "Al18": [4.67, 8.76, 7.62], "Al26": [2.85, 9.94, 0.37], "Al27": [8.13, 0.34, 6.32], "Al28": [4.99, 7.78, 10.98], "Al40": [3.36, 6.16, 6.21], "O44": [5.66, 4.0, 3.85], "O51": [6.15, 8.51, 6.76], "O56": [4.81, 5.53, 5.49], "O58": [5.82, 8.53, 1.45], "O59": [8.59, 8.42, 8.6], "O60": [3.47, 8.56, 10.84], "O63": [3.84, 7.17, 7.56], "O64": [0.42, 7.6, 10.41], "O66": [8.09, 2.06, 6.24], "O70": [9.76, 5.71, 7.99], "O73": [9.57, 6.49, 1.29], "O81": [9.64, 10.01, 6.83], "O91": [1.73, 5.45, 9.39], "O92": [1.0, 8.74, 7.67], "O98": [0.4, 7.9, 5.56], "O100": [2.85, 7.55, 5.1], "O103": [5.84, 7.66, 9.32], "La110": [2.27, 7.73, 9.21]}}, {"charge": "−1", "unpaired_electrons": 1, "carriers": "some trapped elsewhere in the film", "formation_energy_in_r2scan_ev": 6.56, "correction_included_in_hse06_ev": -0.09, "bonds_of_the_added_La": "O at 2.22, O at 2.22, O at 2.24, O at 2.37, O at 2.37, O at 2.75, O at 3.07 Å", "atoms_with_most_spin": [{"atom": "Al4", "spin": 0.26, "from_the_added_atom_angstrom": 3.2, "bonds": "O at 1.75, O at 1.80, O at 1.82, O at 1.85 Å"}, {"atom": "Al40", "spin": 0.12, "from_the_added_atom_angstrom": 3.4, "bonds": "O at 1.77, O at 1.78, O at 1.83, O at 1.88 Å"}, {"atom": "La110", "spin": 0.12}, {"atom": "O79", "spin": 0.1, "from_the_added_atom_angstrom": 3.9, "bonds": "Al at 1.83, Al at 1.85, Al at 1.90 Å"}], "unpaired_electrons_tried_in_either_method": [1], "starts": {"HSE06": 2, "r²SCAN": 9}, "largest_force_ev_per_angstrom": 0.039, "relaxed_positions_of_atoms_that_moved_over_0.15_angstrom": {"Al1": [9.79, 8.33, 6.86], "Al5": [5.6, 5.83, 3.65], "Al10": [10.11, 2.7, 9.28], "Al17": [0.5, 10.53, 8.15], "Al18": [4.75, 8.69, 7.72], "Al26": [2.85, 9.9, 0.32], "Al27": [8.09, 0.38, 6.3], "Al28": [4.97, 7.79, 10.97], "Al37": [0.53, 5.7, 0.04], "Al39": [7.31, 7.55, 7.86], "Al40": [3.32, 6.13, 6.27], "O44": [5.65, 3.99, 3.88], "O51": [6.2, 8.52, 6.78], "O56": [4.8, 5.57, 5.47], "O58": [5.81, 8.53, 1.43], "O59": [8.63, 8.49, 8.55], "O60": [3.44, 8.52, 10.75], "O63": [3.99, 7.08, 7.62], "O64": [0.47, 7.58, 10.41], "O66": [8.0, 2.1, 6.21], "O70": [9.74, 5.65, 8.09], "O73": [9.52, 6.52, 1.25], "O79": [2.27, 4.68, 6.63], "O81": [9.62, 10.13, 6.78], "O89": [5.86, 3.25, 7.01], "O91": [1.73, 5.42, 9.41], "O92": [0.96, 8.85, 7.61], "O97": [9.82, 4.44, 10.41], "O98": [0.34, 8.08, 5.43], "O100": [2.83, 7.53, 5.12], "O101": [1.57, 1.04, 6.86], "O103": [5.87, 7.7, 9.33], "La110": [2.21, 7.71, 9.05]}}]}